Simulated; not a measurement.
{"formula": "Pr3TaO7", "space_group": "Cmcm", "property": "phonon spectrum", "method": {"name": "harmonic phonons by finite displacements in r²SCAN", "program": "Our DFT code for the forces and phonopy 4.13 for the interpolation, with our own scripts for the force constants and sums", "known_error": "In our tests of r²SCAN, 11 of 136 crystals with a measured structure had an imaginary mode, and in 7 crystals whose lowest mode was at 20i to 73i cm⁻¹, VASP's lay within 9 cm⁻¹ of it."}, "notes": ["The force constants are from frozen waves at 6 distinct wavevectors, on a superlattice that is at least 13 Å across.", "The LO–TO splitting is from Born charges and ε∞ found by perturbation theory in our DFT code with r²SCAN.", "The zone's boundary is listed only where a wave doubles the cell.", "The dispersion's lines are in the reciprocal axes of the conventional cell, and run from Γ up to the wave that doubles the primitive cell. A point with * is interpolated, which is least sure for the lowest branches, and can make a real mode imaginary. At ζ = 0 the longitudinal modes have their shift for that direction.", "A negative frequency is an imaginary one.", "Wavevectors q are in the reciprocal axes of the conventional cell.", "Our tests of these vibrations against measurement had no crystal with a partly filled 4f shell in the core.", "The values leave out spin–orbit coupling.", "The remaining notes are on the crystal's structure and ground state.", "A real form can lie above another if it is made at high pressure or temperature. DFT can also misrank two forms, as r²SCAN puts rutile above anatase, and hcp Co above bcc.", "Pr is calculated as trivalent, with its 4f electrons held in the core, so their moment and levels are left out. Its PAW file is pslibrary's, regenerated with an added f projector that was set by agreement with VASP.", "Pr's filled 4f level can really lie above the anions' bands, and narrow the gap greatly.", "The gap in r²SCAN is usually too narrow, unless a real 4f level lies inside it.", "The ground state's values with spin–orbit coupling are our DFT code's without it, plus the changes that VASP finds in r²SCAN, since our DFT code can't add it with our PAW files that hold 4f electrons in the core."], "caution": "Some of these results are doubtful; see the notes after them.", "structure": {"cell": {"a": 11.088, "b": 7.55, "c": 7.718}, "sites": [["Pr", "4a", 0, 0, 0], ["Pr", "8g", 0.2256, 0.2989, 0.25], ["Ta", "4b", 0, 0.5, 0], ["O", "4c", 0, 0.4327, 0.25], ["O", "8g", 0.1308, 0.0241, 0.25], ["O", "16h", 0.1251, 0.3148, 0.535]], "relaxed_in": "r²SCAN", "starting_structure": "a calculated one from the Materials Project"}, "values": {"has_imaginary_modes": true, "most_imaginary_frequency_cm-1": -73, "most_imaginary_at": "q = (1, 0, 0)", "highest_frequency_cm-1": 857, "optical_frequencies_at_gamma_cm-1": [-66, -61, 74, 78, 86, 91, 94, 96, 113, 115, 122, 122, 127, 128, 132, 153, 153, 172, 177, 183, 191, 192, 218, 220, 223, 242, 248, 249, 274, 278, 290, 291, 322, 325, 325, 334, 334, 336, 341, 348, 382, 383, 390, 395, 422, 427, 431, 455, 457, 464, 469, 470, 474, 490, 530, 541, 550, 569, 606, 615, 639, 728, 857], "frequencies_at_zone_boundary_cm-1": {"q = (1, 0, 0)": [-73, -64, 44, 76, 81, 82, 84, 90, 94, 95, 97, 98, 104, 105, 114, 123, 137, 139, 140, 158, 162, 171, 184, 187, 220, 231, 233, 240, 241, 245, 262, 263, 266, 289, 309, 315, 315, 330, 340, 344, 348, 371, 373, 384, 390, 391, 393, 409, 425, 432, 439, 470, 474, 502, 515, 525, 533, 538, 549, 565, 593, 609, 630, 651, 733, 854], "q = (1, 0, 1/2)": [-66, -66, 68, 68, 88, 88, 89, 89, 96, 96, 100, 100, 117, 117, 118, 118, 134, 134, 153, 153, 180, 180, 183, 183, 209, 209, 225, 225, 246, 246, 264, 264, 280, 280, 307, 307, 329, 329, 330, 330, 373, 373, 383, 383, 396, 396, 404, 404, 415, 415, 453, 453, 488, 488, 520, 520, 538, 538, 595, 595, 601, 601, 605, 605, 808, 808], "q = (0, 0, 1/2)": [-59, -59, 62, 62, 74, 74, 89, 89, 105, 105, 108, 108, 116, 116, 130, 130, 141, 141, 156, 156, 160, 160, 175, 175, 193, 193, 240, 240, 246, 246, 287, 287, 298, 298, 301, 301, 311, 311, 350, 350, 363, 363, 378, 378, 390, 390, 402, 402, 445, 445, 448, 448, 471, 471, 506, 506, 514, 514, 536, 536, 613, 613, 642, 642, 814, 814], "q = (1/2, 1/2, 0)": [-35, 21, 35, 46, 58, 60, 80, 92, 95, 98, 102, 110, 114, 114, 121, 135, 135, 139, 152, 154, 162, 174, 180, 206, 214, 216, 222, 238, 244, 254, 259, 273, 277, 291, 294, 323, 324, 326, 336, 345, 353, 365, 369, 379, 391, 392, 393, 402, 419, 437, 452, 454, 474, 481, 490, 526, 531, 536, 550, 555, 602, 607, 632, 661, 729, 855], "q = (1/2, 1/2, 1/2)": [-24, -24, 41, 41, 82, 82, 93, 93, 95, 95, 102, 102, 120, 120, 137, 137, 146, 146, 161, 161, 173, 173, 181, 181, 198, 198, 241, 241, 249, 249, 264, 264, 279, 279, 301, 301, 331, 331, 352, 352, 364, 364, 378, 378, 384, 384, 398, 398, 421, 421, 464, 464, 469, 469, 513, 513, 521, 521, 581, 581, 610, 610, 624, 624, 808, 808]}, "dispersion_cm-1": {"(ζ, 0, 0)": {"ζ = 0": [-66, -61, 0, 0, 0, 74, 79, 86, 91, 94, 96, 113, 115, 122, 122, 127, 128, 132, 153, 172, 177, 179, 191, 191, 192, 218, 220, 223, 242, 248, 249, 277, 278, 291, 312, 325, 325, 334, 334, 336, 339, 348, 382, 383, 390, 395, 422, 427, 431, 436, 455, 457, 464, 469, 474, 490, 524, 530, 541, 569, 606, 615, 639, 661, 728, 857], "ζ = 1/2*": [-69, -64, 46, 51, 72, 81, 84, 88, 90, 98, 99, 100, 107, 115, 116, 126, 130, 131, 147, 158, 165, 177, 182, 186, 212, 227, 230, 237, 242, 246, 250, 273, 283, 286, 314, 317, 325, 328, 332, 336, 341, 362, 377, 383, 383, 397, 408, 421, 426, 436, 443, 463, 468, 486, 498, 500, 534, 537, 552, 557, 606, 608, 636, 656, 730, 856], "ζ = 1": [-73, -64, 44, 76, 81, 82, 84, 90, 94, 95, 97, 98, 104, 105, 114, 123, 137, 139, 140, 158, 162, 171, 184, 187, 220, 231, 233, 240, 241, 245, 262, 263, 266, 289, 309, 315, 315, 330, 340, 344, 348, 371, 373, 384, 390, 391, 393, 409, 425, 432, 439, 470, 474, 502, 515, 525, 533, 538, 549, 565, 593, 609, 630, 651, 733, 854]}, "(0, ζ, 0)": {"ζ = 0": [-66, 0, 0, 0, 56, 74, 78, 86, 91, 96, 113, 115, 120, 122, 122, 127, 132, 153, 153, 164, 172, 177, 183, 191, 192, 220, 222, 223, 242, 248, 260, 274, 278, 290, 291, 322, 325, 325, 334, 336, 341, 348, 382, 383, 390, 395, 405, 424, 427, 455, 457, 463, 469, 470, 474, 490, 506, 530, 550, 569, 606, 615, 639, 656, 728, 857], "ζ = 1/2*": [-36, -19, 32, 51, 57, 61, 85, 89, 92, 92, 103, 108, 112, 115, 122, 127, 149, 150, 154, 159, 161, 169, 182, 194, 212, 220, 222, 234, 250, 252, 252, 273, 276, 291, 308, 308, 320, 339, 339, 353, 356, 359, 366, 370, 388, 391, 404, 409, 415, 438, 451, 455, 473, 482, 486, 522, 529, 542, 551, 561, 598, 610, 640, 646, 730, 855], "ζ = 1": [-73, -64, 44, 76, 81, 82, 84, 90, 94, 95, 97, 98, 104, 105, 114, 123, 137, 139, 140, 158, 162, 171, 184, 187, 220, 231, 233, 240, 241, 245, 262, 263, 266, 289, 309, 315, 315, 330, 340, 344, 348, 371, 373, 384, 390, 391, 393, 409, 425, 432, 439, 470, 474, 502, 515, 525, 533, 538, 549, 565, 593, 609, 630, 651, 733, 854]}, "(0, 0, ζ)": {"ζ = 0": [-61, -61, 0, 0, 0, 74, 78, 91, 92, 94, 96, 113, 115, 122, 122, 127, 128, 132, 153, 153, 172, 177, 183, 191, 191, 218, 223, 242, 248, 249, 266, 274, 290, 291, 308, 322, 325, 334, 334, 336, 341, 348, 382, 383, 390, 395, 422, 427, 431, 446, 455, 457, 464, 470, 474, 490, 525, 530, 541, 550, 569, 615, 639, 700, 728, 857], "ζ = 1/4*": [-60, -59, 33, 40, 62, 81, 83, 85, 94, 99, 108, 111, 113, 123, 126, 128, 128, 140, 151, 156, 161, 163, 185, 188, 193, 206, 223, 245, 248, 258, 265, 278, 290, 296, 313, 317, 318, 324, 326, 346, 352, 356, 383, 385, 389, 390, 408, 419, 436, 446, 448, 455, 470, 472, 484, 498, 522, 531, 534, 540, 588, 622, 632, 672, 766, 847], "ζ = 1/2": [-59, -59, 62, 62, 74, 74, 89, 89, 105, 105, 108, 108, 116, 116, 130, 130, 141, 141, 156, 156, 160, 160, 175, 175, 193, 193, 240, 240, 246, 246, 287, 287, 298, 298, 301, 301, 311, 311, 350, 350, 363, 363, 378, 378, 390, 390, 402, 402, 445, 445, 448, 448, 471, 471, 506, 506, 514, 514, 536, 536, 613, 613, 642, 642, 814, 814]}}, "density_of_states": {"bin_width_cm-1": 50, "percent_of_modes": [3, 10, 13, 9, 7, 8, 9, 10, 6, 6, 6, 3, 5, 1, 1, 1, 1, 1], "percent_imaginary": 2.3}, "mean_frequency_cm-1": null, "zero_point_energy_meV_per_atom": null, "vibrational_entropy_J_per_K_mol_atoms": null, "isochoric_heat_capacity_J_per_K_mol_atoms": null}, "ground_state": {"method": "r²SCAN", "program": "our DFT code", "energy_above_hull_meV_per_atom": 6, "magnetic_order_without_4f_moments": "none"}, "notes_on_the_results": {"notes": ["There are imaginary modes at 6 of the 6 wavevectors that were calculated. The lowest calculated mode is 73i cm⁻¹ at the zone-boundary point q = (1, 0, 0). It has 81% of its kinetic energy on Pr and 18% on O, and moves the atoms mostly along b. Pr moves furthest. So the crystal would distort at 0 K, unless zero-point motion prevents it. Heat can make such a structure stable, which harmonic phonons can't show.", "The optical frequencies at Γ are without the shift of the longitudinal modes, which takes none above the highest.", "The sums over the modes don't count as values, since they need every mode to be real. With every imaginary mode, which is 2.3% of all, taken as a real one of the same size, the sums over the zone give a mean frequency of 306 cm⁻¹, a zero-point energy of 56.8 meV per atom, and at 298 K an entropy of 24.3 and a heat capacity of 20.2 J/(K·mol of atoms). The lowest gap in the spectrum runs from 700 to 728 cm⁻¹.", "The remaining notes are on the crystal's structure and ground state.", "The crystal lies 6 meV per atom above another structure of this formula, one built by analogy with a form of Nd₃TaO₇, in space group Pnma."]}, "run_times": {"this_property": ["Our DFT code, r²SCAN single point (22 atoms, 48 k-points): 19 s on 4 vCPUs (AMD EPYC).", "Our DFT code, r²SCAN single point, 90 runs: from 9 s (22 atoms, 48 k-points) to 36 s (44 atoms, 24 k-points) on 16 vCPUs (AMD EPYC), summing to 32 min.", "Our DFT code, r²SCAN DFPT permittivity and Born charges with their ground state (22 atoms, 36 k-points, 192-point k-mesh for the field's response in a reduced basis): 3.6 min on 16 vCPUs (AMD EPYC).", "phonopy, phonon spectrum and thermal properties from given force constants (22 atoms): 5 s on 4 vCPUs (AMD EPYC).", "phonopy, phonon density of states from given force constants (22 atoms): 2 s on 4 vCPUs (AMD EPYC).", "phonopy, phonon dispersion from given force constants (22 atoms): 2 s on 4 vCPUs (AMD EPYC).", "Together these used 9.6 vCPU-hours."]}}